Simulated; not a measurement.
{"formula": "Cd4Te3S", "space_group": "Pmm2", "property": "point defect", "of": {"defect": "Te vacancy", "site": ["Te", "1c", 0.5, 0, 0.2673]}, "method": {"name": "DD-RSH-CAM supercell at one k-point, with the atoms held where r²SCAN+rVV10 left them after a search in PBEsol, and corrected for its size", "program": "VASP 6.6.1, with our DFT code for the band gap and the permittivities, and pydefect 0.10.1 for the correction", "known_error": "Seven anion vacancies' levels were 0.2 eV from measured ones on average."}, "notes": ["The remaining notes are on the crystal's structure and ground state.", "Without spin–orbit coupling, a narrow gap in r²SCAN+rVV10 of a compound of Sb, Te, Hg or Tl can be too wide as well as too narrow.", "With spin–orbit coupling a gap in r²SCAN+rVV10 is usually too narrow, so it needn't be nearer the real one than the gap without."], "caution": "Some of these results are doubtful; see the notes after them.", "values": {"host_band_gap_eV": 1.7, "stable_charges": [2, 0], "further_charges_may_be_stable": true, "transition_levels": [{"charges": "+2/0", "above_valence_band_eV": 1.15, "below_conduction_band_eV": 0.55}]}, "structure": {"cell": {"a": 4.493, "b": 9.017, "c": 6.305}, "sites": [["Cd", "1a", 0, 0, 0], ["Cd", "1b", 0, 0.5, 0.0561], ["Cd", "2h", 0.5, 0.2697, 0.4989], ["Te", "1c", 0.5, 0, 0.2673], ["Te", "2g", 0, 0.2628, 0.7653], ["S", "1d", 0.5, 0.5, 0.2623]], "relaxed_in": "r²SCAN+rVV10", "starting_structure": "a calculated one, made by putting other elements into a structure from the Materials Project or the Crystallography Open Database and relaxing it with the learned potential PET-OMat"}, "ground_state": {"method": "r²SCAN+rVV10", "program": "our DFT code", "energy_above_hull_meV_per_atom": 21, "magnetic_order": "none"}, "notes_on_the_results": {"notes": ["Charges from +2 to 0 were calculated, in a supercell of 48 atoms whose images lie 11.0 Å apart. There, at one mean-value k-point, away from Γ, VASP relaxed eight defect structures with PBEsol, and then, with r²SCAN+rVV10, the best at each charge that the defect held. A relaxation stops, often at its first step in the second functional, once it is predicted to gain under 4 meV more in the first or 8 meV in the second, and that gain is counted. One that runs out of steps may have up to 50 meV left. The size correction (after Kumagai and Oba) uses a static permittivity of 10.3 to 10.6 by axis. Of two sites it is on the one that is lowest at a charge of +2, by 0.31 eV in PBEsol. Its other charges were started only there, and on another site its levels may differ.", "VASP then ran DD-RSH-CAM on three of the defect's structures and on the perfect cell, with the atoms held. Those are the states that were stable in r²SCAN or might become so, and the hybrid hasn't tested any other charge. The valence-band top is the perfect cell's highest level, moved by r²SCAN's step from its k-point to the true top, and the gap of 1.7 eV is DD-RSH-CAM's by our DFT code. These values leave out spin–orbit coupling, which narrows the ground state's gap by 0.18 eV. DD-RSH-CAM's share of exact exchange falls from 100% at short range to 14% at long range, which is the inverse of the crystal's electronic permittivity, and is half way between at 0.4 Å.", "As the Fermi level rises through the gap, the defect's charge goes from +2 to 0. (+2/0) lies 1.15 eV above the valence-band top and 0.55 eV below the conduction-band bottom. It takes more than one electron at once (negative U), and there the charge +1 lies 0.50 eV higher by a hydrogen-like estimate. No negative state was found to be stable in the gap.", "Counting from the valence-band top, the study from r²SCAN+rVV10's energies, in HSE06's gap of 1.3 eV, has (+2/0) at 0.80 eV. That puts (+2/0) 0.55 eV below HSE06's conduction-band bottom.", "At a charge of +2, its 4 nearest Cd (at first 2.81 to 2.84 Å away) move about 0.7 Å outwards. At a charge of 0, its 4 nearest Cd (at first 2.81 to 2.84 Å away) move by up to 0.6 Å outwards and 0.9 Å inwards.", "No run was made at a negative charge, since the search stops where PBEsol shows no level of the defect's own for more electrons, so such a state isn't ruled out.", "The remaining notes are on the crystal's structure and ground state.", "Another structure of this formula, one from Alexandria in space group Pmn2_1, lies 7 meV per atom below the crystal."]}, "run_times": {"this_property": ["Our DFT code, r²SCAN DFPT permittivity and Born charges with their ground state (8 atoms, 96 k-points, 350-point k-mesh for the density and further k-points of its own for the field's response): 3.5 min on 4 vCPUs (AMD EPYC 9R45).", "Our DFT code, RPA@r²SCAN dielectric matrix at one q-point with its ground state (8 atoms, 2 k-points, 1,066 empty bands, 150 eV screening cutoff): 25 s on 16 vCPUs (AMD EPYC).", "Our DFT code, DD-RSH-CAM single point (8 atoms, 72 k-points): 2.2 min on 16 vCPUs (AMD EPYC).", "Our DFT code, r²SCAN single point, 2 runs (8 atoms): 12 s (140 k-points) and 21 s (36 k-points) on 4 vCPUs (AMD EPYC).", "Our DFT code, r²SCAN single point with band energies, 4 runs (8 atoms): from 11 s (96 k-points, bands at 4 k-points) to 65 s (96 k-points, bands at 108 k-points) on 4 vCPUs, summing to 2.3 min.", "Our DFT code, HSE06 single point (8 atoms, 72 k-points): 81 s on 16 vCPUs (AMD EPYC).", "Our DFT code, r²SCAN DFPT Γ-point phonons, permittivity and Born charges with their ground state (8 atoms, 96 k-points, 350-point k-mesh for the density and further k-points of its own for the field's response): 9.9 min on 4 vCPUs (Intel Xeon Platinum 8488C).", "pydefect, finite-size charge corrections, 9 runs: 2 to 3 s each on 4 vCPUs (AMD EPYC), summing to 19 s.", "Its runs, timed or not, include those on the perfect crystal, and the semilocal search for the defect's structures."]}}